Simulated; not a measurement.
{"formula": "TlInO3", "space_group": "R-3", "property": "refractive index and optical absorption", "method": {"name": "r²SCAN by independent particles, moved to HSE06's gap, without excitons, local fields, phonons or spin–orbit coupling", "program": "dft", "known_error": "In our tests on 54 crystals with direct gaps over 1.2 eV, it missed the refractive index measured below the gap by 3% on average, while Abbe numbers were about a quarter too high, and absorption near the edge was often only half the measured."}, "notes": ["The onsets share the error of HSE06's gap. In our tests on 31 oxides and halides of Zn, Cd, Ga, In, Ge, Sn or Sb, HSE06's gap was nearly always narrower than the measured one, by 0.55 eV on average.", "The remaining notes are on the crystal's structure and ground state.", "The gap of an oxide of Zn, Cd, In or tetravalent Sn in r²SCAN is often half the real one."], "caution": "Some of these results are doubtful; see the notes after them.", "structure": {"cell": {"a": 5.637, "c": 14.768}, "sites": [["Tl", "6c", 0, 0, 0.1352], ["In", "6c", 0, 0, 0.3538], ["O", "18f", 0.0132, 0.3013, 0.2523]], "relaxed_in": "r²SCAN", "starting_structure": "a calculated one from the Open Quantum Materials Database"}, "values": {"refractive_index_at_long_wavelengths": 2.31, "electronic_permittivity": 5.33, "refractive_index_at_589_nm": 2.61, "refractive_index_at_589_nm_by_polarisation": {"across c": 2.66, "along c": 2.52}, "birefringence_at_long_wavelengths": 0.057, "birefringence_at_589_nm": 0.136, "abbe_number": null, "onset_of_direct_absorption_at_1_per_μm_eV": 1.77, "onset_above_band_gap_eV": 0.54, "onset_of_direct_absorption_at_10_per_μm_eV": 2.56, "direct_absorption_at_589_nm_per_μm": 5.0, "efficiency_of_an_ideal_solar_cell_0.5_μm_thick_by_direct_absorption_percent": 20.7}, "ground_state": {"method": "r²SCAN", "program": "dft", "energy_above_hull_meV_per_atom": 25, "magnetic_order": "none"}, "notes_on_the_results": {"notes": ["Every transition is moved up by 0.83 eV, which makes the least direct gap 1.23 eV, as in HSE06. That is also its band gap.", "The transition across r²SCAN's least direct gap, at Γ, is forbidden or nearly so: its Kane energy 2|p|²/m is under 0.01 eV. The first transition at that point whose mean Kane energy is 1 eV or more lies 0.57 eV higher.", "Direct absorption that is under 1 per μm, but can still matter in a thick piece, begins at the least direct gap of 1.23 eV.", "The polarisations' onsets lie close together: their spread, from where one reaches 1 per μm to where all do, is 0.02 eV.", "Up to 8 eV, the mean ε₂, smoothed by 0.1 eV, has peaks of 4.9 at 5.1 eV and 3.6 at 7.3 eV.", "Light of 589 nm lies above the direct gap, so the index there is the real part of a complex one, which we haven't tested and which can change fast with the wavelength. The mean index doesn't rise from 656 nm to 486, where it is 2.57 and 2.49, so it has no Abbe number.", "Sunlight (AM1.5G) offers 38.4 mA/cm² above the band gap of 1.23 eV, of which a film 500 nm thick on a mirror, with no reflection at its front, absorbs 24.2. With only the radiative loss of a perfect absorber with that gap, a film's efficiency would be 20.7%. That is as uncertain as the absorption near the edge.", "The shift exceeds the gap that it corrects, so the strength of the absorption near the edge is uncertain. If p, d or f levels of Tl form a band edge, spin–orbit coupling mixes them, which can brighten a weak or forbidden transition, though not one that parity forbids."]}, "run_times": {"this_property": ["HSE06 single point with band energies (10 atoms, 5×5×5 k-mesh, bands at 3 k-points): 35 s on 16 vCPUs (Intel Xeon).", "r²SCAN single point with independent-particle optics (10 atoms, 320 k-points, 74 bands, k·p interpolation between the k-points): 47 s on 4 vCPUs (Intel Xeon).", "r²SCAN single point with independent-particle optics (10 atoms, 320 k-points, 1 k-point for the optics, 13 empty bands): 18 s on 4 vCPUs (Intel Xeon).", "Together these used 14 vCPU-minutes."]}}